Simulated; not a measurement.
{"formula": "MgTiAu2", "space_group": "Pmmm", "property": "electric field gradients and quadrupole couplings", "method": {"name": "r²SCAN", "program": "dft", "known_error": "These runs use the DFT code's usual PAW data, as the ground state did."}, "notes": ["The gradients are for atoms at rest. Vzz is the tensor's principal value of largest size. A coupling is the size of eQVzz/h, for the isotope's tabulated quadrupole moment Q (Stone, IAEA, INDC(NDS)-0833, 2021). A site's number counts its element's sites in the structure's order.", "Spin–orbit coupling is left out, which can move the gradients at and beside Au. In our tests it moved some heavy elements' by next to nothing, and Bi's in Bi₂Se₃ by over half.", "The gradients are those of the magnetic state, whose order, uneven filling of the orbitals or slight distortion can give a site a gradient or an asymmetry that the structure's symmetry forbids. Where it makes a site's atoms differ, the largest is given. An NQR line leaves out the hyperfine field of that order, which would split it.", "The remaining notes are on the crystal's structure and ground state.", "r²SCAN can give a metal moments that are too large, or that the real one lacks, and can choose the wrong order."], "caution": "Some of these results are doubtful; see the notes after them.", "structure": {"cell": {"a": 3.1, "b": 6.357, "c": 6.989}, "sites": [["Mg", "2m", 0, 0.2345, 0], ["Ti", "2n", 0, 0.279, 0.5], ["Au", "2s", 0.5, 0, 0.2782], ["Au", "2t", 0.5, 0.5, 0.2302]], "relaxed_in": "r²SCAN", "starting_structure": "a calculated one from the Alexandria database"}, "values": {"sites": {"Mg": {"Vzz_1e21_V_per_m2": 0.05, "asymmetry": 0.27, "isotope": "25Mg", "quadrupole_coupling_size_MHz": 0.26, "highest_NQR_line_MHz": 0.077}, "Ti": {"Vzz_1e21_V_per_m2": 2.0, "asymmetry": 0.17, "isotope": "49Ti", "quadrupole_coupling_size_MHz": 11.9, "highest_NQR_line_MHz": 2.55}, "Au1": {"Vzz_1e21_V_per_m2": -2.42, "asymmetry": 0.97, "Vzz_axis": "along a (towards a neighbouring Au)", "isotope": "197Au", "quadrupole_coupling_size_MHz": 32.0, "highest_NQR_line_MHz": 18.3}, "Au2": {"Vzz_1e21_V_per_m2": -10.9, "asymmetry": 0.07, "Vzz_axis": "along c", "isotope": "197Au", "quadrupole_coupling_size_MHz": 144, "highest_NQR_line_MHz": 72.1}}}, "ground_state": {"method": "r²SCAN", "program": "dft", "energy_above_hull_meV_per_atom": 22, "magnetic_order": "ferromagnetic", "kind_of_order_is_decided_in_this_method": false}, "notes_on_the_results": {"notes": ["At Au1, a coarser mesh of k-points changes the gradient by 7%.", "By Löwdin's projections in the DFT code, Au1's d orbitals hold 9.70 electrons, and dxy + dx²−y² − (dxz + dyz)/2 − dz² is −0.01, with z along the axis of Vzz; Au2's d orbitals hold 9.70 electrons, and dxy + dx²−y² − (dxz + dyz)/2 − dz² is +0.02, with z along the axis of Vzz. These counts move charge from anions to cations, so they compare only between sites with like neighbours, and to about 0.03 electron. A positive imbalance makes Vzz more positive, but uneven p orbitals, which aren't counted, often outweigh it.", "The gradient at Au1 and Au2 is less sure than the known error says. Those of linear gold(I) were 11 to 38% too small, and those of square-planar gold(III) up to 1.9 mm/s off, most of all where the measured one is near zero.", "At Mg and Ti, a coarser mesh of k-points may change the gradient by up to a quarter, or by 0.04 × 10²¹ V/m² where it is small.", "Where the asymmetry is near 1, Vzz's sign and axis say little.", "The remaining notes are on the crystal's structure and ground state.", "The crystal's relaxation began in space group P4/mmm with 4 atoms in the primitive cell, and didn't keep that symmetry.", "The magnetic order is undecided, since the lowest states are too close to rank with confidence."]}, "run_times": {"this_property": ["r²SCAN single point with electric field gradients (16 atoms, 672 k-points, spin-polarised): 94 s on 16 vCPUs (Intel Xeon).", "r²SCAN single point with electric field gradients on a coarser k-mesh as a check (16 atoms, 330 k-points, spin-polarised): 1.9 min on 16 vCPUs (Intel Xeon).", "r²SCAN single point (16 atoms, 768 k-points, spin-polarised): 1.7 min on 16 vCPUs (AMD EPYC).", "Together these used 83 vCPU-minutes."]}}